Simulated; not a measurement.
{"formula": "Mn3Te2Se2", "space_group": "C2/m", "property": "band gap", "method": {"name": "HSE06, without phonons or spin–orbit coupling", "program": "dft", "known_error": "In our tests HSE06 left no gap in two magnets that are measured to have one of about 1 eV or more."}, "notes": ["The calculation keeps the crystal's symmetry, so it could miss a gap that needs orbitals or charges to order, or atoms to pair.", "The remaining notes are on the crystal's structure and ground state.", "Without a U, r²SCAN can turn an insulating sulfide or selenide with moments into a metal, as r²SCAN did GaV₄S₈ in our tests, though most such metals had no gap in HSE06 either.", "r²SCAN can give a metal moments that are too large, or that the real one lacks, and can choose the wrong order.", "r²SCAN's large moments on Mn made several metals' volumes over 5% too large in our tests."], "caution": "The crystal's structure or ground state is in some doubt; see the notes after the results.", "values": {"band_gap_eV": 0.0}, "structure": {"cell": {"a": 14.107, "b": 3.979, "c": 6.631, "beta": 118.61}, "sites": [["Mn", "2a", 0, 0, 0], ["Mn", "4i", 0.2671, 0, 0.2115], ["Te", "4i", 0.3642, 0, 0.6962], ["Se", "4i", 0.119, 0, 0.8006]], "relaxed_in": "r²SCAN", "starting_structure": "a calculated one from the Alexandria database"}, "ground_state": {"method": "r²SCAN", "program": "dft", "energy_above_hull_meV_per_atom": 68, "band_gap_eV": 0.0, "band_gap_with_spin_orbit_eV": 0.0, "magnetic_order": "antiferromagnetic"}, "notes_on_the_results": {"notes": ["The remaining notes are on the crystal's structure and ground state.", "Against the structure on which the magnetic orders were first compared, the lowest one's relaxation strains the crystal by up to 3.5% and shifts atoms by up to 0.12 Å."]}, "run_times": {"this_property": ["HSE06 single point with band energies (14 atoms, 54 k-points, bands at 11 k-points, spin-polarised): 82 s on 16 vCPUs (AMD EPYC).", "HSE06 single point with band energies (14 atoms, 54 k-points, bands at 11 k-points, spin-polarised): 2.7 min on 32 vCPUs (Intel Xeon).", "PBEsol+U single point, 2 runs (14 atoms, 12 k-points, spin-polarised): 8 to 10 s each on 4 vCPUs (AMD EPYC).", "PBEsol+U search for the lowest filling of the orbitals (14 atoms, 12 k-points, spin-polarised, light settings): 35 s on 4 vCPUs (AMD EPYC).", "Together these used 1.8 vCPU-hours."]}}